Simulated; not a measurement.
{"material": "Pd₅B₂ on β-Ga₂O₃(100)", "family": "contacts to zinc oxide and gallium oxide", "design": {"semiconductor": "beta-Ga2O3", "face": "(100)", "contact": "Pd5B2"}, "name": "Pd₅B₂ on β-Ga₂O₃(100)", "semiconductor": "beta-Ga2O3", "semiconductor_face": "(100)", "contact": "Pd5B2", "contact_structure": "relaxed from COD 1525620", "contact_space_group": "C2/c", "spin": "none, so any magnetic order is left out", "terminating_element": null, "segregated_element": null, "method": "Periodic cells of alternating semiconductor and contact, each with two interfaces and its own orientation of the contact, which takes the strain. The learned potential PET-MAD chose each cell's endings and arrangement. The DFT code then relaxed all but the semiconductor's middle in r²SCAN (PAW, 480 eV). A barrier joins r²SCAN's Fermi level to the bulk's HSE06 band edges through the electrostatic potential in that middle. It and the interface energy are means of the cell's two interfaces. The interface energy is against the bulk semiconductor and the strained contact, whose strain energy is the learned potential's, at the chemical potentials given, which are in the middle of any range that is left free, and against the pure element for any added atoms. That with no reservoir has each cell at the potentials that favour it least, of those that the two crystals allow. A relaxation has settled once its forces are under 0.12 eV/Å and the next step promises under 0.03 eV, or once they are under 0.35 eV/Å and two steps have gained under 0.03 eV.", "check_against_measurements": {"summary": "This method failed its comparison with measurements on such contacts. Against published electron barriers of 28 contacts on ZnO and β-Ga₂O₃, it was 0.57 eV off (root mean square), and 0.28 eV too low on average. The difference between two contacts was 0.75 eV off, which is worse than the 0.25 eV of predicting none, as it makes barriers vary with the metal far more than measured ones do. Compounds and interface energies are unchecked. That comparison came before the search was made to favour stoichiometric faces, and a rerun of most of its cases was still worse than predicting none. The calculated gaps of ZnO and β-Ga₂O₃ are only 2.50 and 4.19 eV, against a measured 3.35 (as quoted in Allen's thesis, University of Canterbury, 2008) and 4.88 (as quoted by Mock et al., Physical Review B 96, 245205, 2017), so hole barriers are probably too low. So these values are this method's, and aren't known to be a real contact's.", "properties": {}}, "notes": ["every interface is clean and at 0 K; the search lets the outer 3 to 4 Å of each crystal mix, which for a reactive metal can take up most or all of the contact, as that may be only 11 Å thick", "the search is short and can miss the lowest arrangement, and the barriers have no image lowering or band bending", "the k-mesh is shifted to leave out the zone's centre, so states at a band's very edge aren't sampled; a negative barrier means that the Fermi level lies in the band, and its size is rough", "in choosing the cells, any more or less O than a stoichiometric face has was priced at whichever end of the semiconductor's range of chemical potentials favours it least"], "caution": "Some of these results are doubtful; see the notes after them.", "electron_barrier_eV": 0.58, "hole_barrier_eV": 3.61, "hse06_band_gap_eV": 4.19, "interface_energy_J_per_m2": 1.8, "interface_energy_with_no_reservoir_J_per_m2": 1.89, "values_are": "means over the cells", "cells_without_a_result": 0, "barrier_standard_error_eV": 0.19, "barrier_standard_error_is": "from the 0.27 eV by which such a contact's cells usually scatter", "chemical_potentials_against_the_elements_eV": {"Ga": -2.61, "O": -1.74, "Pd": -0.19, "B": -0.47}, "cells": [{"contact_face": "(110)", "contact_strains_percent": [-0.8, -5.3], "area_angstrom2": 70.6, "formula": "B24Ga64O96Pd64", "electron_barrier_eV": 0.58, "hole_barrier_eV": 3.61, "interface_energy_J_per_m2": 1.8, "k_mesh": [4, 4, 1], "largest_force_eV_per_angstrom": 0.093, "relaxation_settled": true, "thickest_mixed_layer_angstrom": 0.0, "contact_atoms": 88, "contact_atoms_over_3.6_angstrom_from_the_semiconductors": 68, "structure_from_the_learned_potential": {"lattice_angstrom": [[3.038, 5.808, 0.0], [-9.115, 5.808, 0.0], [2.38, -3.149, 40.526]], "species": ["Pd", "Pd", "B", "Pd", "Pd", "B", "Pd", "Pd", "B", "B", "Pd", "Pd", "B", "B", "Pd", "Pd", "Pd", "Pd", "Pd", "Pd", "Pd", "Pd", "O", "O", "O", "O", "Ga", "O", "O", "O", "O", "Ga", "Ga", "Ga", "Ga", "Ga", "Ga", "Ga", "O", "O", "O", "O", "O", "O", "O", "O", "Ga", "Ga", "Ga", "Ga", "Ga", "Ga", "Ga", "Ga", "O", "O", "O", "O", "O", "O", "O", "O", "O", "O", "O", "O", "O", "O", "O", "O", "Ga", "Ga", "Ga", "Ga", "Ga", "Ga", "Ga", "Ga", "O", "O", "O", "O", "O", "O", "O", "O", "Ga", "Ga", "Ga", "Ga", "Ga", "Ga", "Ga", "Ga", "O", "O", "O", "O", "O", "O", "O", "O", "O", "O", "O", "O", "O", "O", "O", "O", "Ga", "Ga", "Ga", "Ga", "Ga", "Ga", "Ga", "Ga", "O", "O", "O", "O", "O", "O", "O", "O", "Ga", "Ga", "Ga", "Ga", "Ga", "Ga", "Ga", "Ga", "O", "O", "O", "O", "O", "O", "O", "O", "O", "O", "O", "O", "O", "O", "O", "O", "Ga", "Ga", "Ga", "Ga", "Ga", "Ga", "Ga", "Ga", "O", "O", "O", "O", "O", "O", "O", "O", "Ga", "Ga", "Ga", "Ga", "Ga", "Ga", "Ga", "O", "O", "O", "O", "Ga", "O", "O", "O", "O", "Pd", "Pd", "Pd", "Pd", "Pd", "Pd", "Pd", "Pd", "B", "B", "Pd", "Pd", "B", "B", "Pd", "Pd", "Pd", "B", "Pd", "B", "Pd", "Pd", "Pd", "Pd", "Pd", "Pd", "B", "B", "Pd", "Pd", "Pd", "Pd", "B", "B", "Pd", "Pd", "Pd", "Pd", "Pd", "Pd", "B", "B", "Pd", "Pd", "Pd", "Pd", "B", "B", "Pd", "Pd", "Pd", "Pd", "Pd", "Pd", "B", "B", "Pd", "Pd", "Pd", "Pd", "B", "B", "Pd", "Pd", "Pd", "Pd"], "cartesian_positions_angstrom": [[-0.751, 7.882, -16.047], [-5.307, 10.794, -16.041], [-6.886, 6.616, -15.706], [-4.613, 7.125, -15.756], [-0.102, 4.209, -15.716], [-2.335, 3.7, -15.684], [-6.689, 8.737, -15.096], [-2.157, 5.849, -15.073], [-4.362, 9.159, -14.958], [0.162, 6.278, -14.894], [-5.917, 5.017, -14.72], [-1.392, 2.088, -14.658], [0.556, 3.01, -14.044], [-4.016, 5.886, -14.065], [-8.078, 6.794, -13.887], [-3.529, 3.875, -13.863], [1.644, 5.222, -13.827], [-2.889, 8.198, -13.771], [-5.027, 9.876, -13.175], [-0.493, 6.955, -13.1], [-5.282, 7.055, -13.061], [-0.765, 4.156, -13.044], [-1.494, 7.429, -11.038], [-7.58, 7.467, -11.036], [-4.54, 4.185, -11.007], [-1.52, 1.679, -10.997], [-3.025, 8.735, -10.859], [-4.568, 10.043, -10.964], [-4.58, 7.452, -10.954], [-1.55, 4.241, -10.94], [1.524, 4.219, -10.942], [0.02, 2.908, -10.784], [-3.029, 2.936, -10.758], [-6.112, 8.772, -10.719], [1.52, 5.865, -10.065], [-7.593, 5.881, -10.054], [-4.558, 5.792, -10.052], [-1.517, 5.86, -10.012], [0.003, 0.063, -9.03], [-6.076, 5.853, -9.029], [-3.047, 5.863, -9.017], [0.01, 5.879, -9.014], [-3.03, 8.706, -8.93], [0.002, 2.906, -8.879], [-3.043, 2.908, -8.869], [-6.079, 8.707, -8.848], [-4.533, 8.739, -7.844], [-4.572, 2.936, -7.837], [-1.517, 2.934, -7.827], [1.51, 2.942, -7.81], [-6.072, 11.561, -7.05], [-6.077, 5.759, -7.047], [0.001, 5.762, -7.042], [-3.042, 5.753, -7.039], [-4.549, 10.357, -7.004], [-4.564, 4.551, -6.999], [-1.517, 4.557, -7.0], [1.519, 4.56, -6.985], [-4.55, 7.15, -6.894], [-1.526, 7.153, -6.895], [-7.596, 7.147, -6.89], [-1.516, 1.343, -6.888], [-3.038, 5.962, -5.062], [-0.003, 5.964, -5.062], [-6.074, 5.963, -5.065], [0.003, 0.153, -5.064], [-3.038, 8.578, -4.931], [-3.038, 2.77, -4.931], [-6.076, 8.578, -4.931], [0.0, 2.77, -4.931], [-1.519, 7.369, -4.864], [-1.519, 1.561, -4.864], [-4.557, 7.369, -4.864], [-7.596, 7.369, -4.864], [-3.038, 4.38, -4.054], [0.0, 4.38, -4.054], [-6.076, 4.38, -4.054], [-6.076, 10.188, -4.054], [-1.519, 4.423, -3.02], [1.519, 4.423, -3.02], [-4.557, 4.423, -3.02], [-4.557, 10.231, -3.02], [-1.519, 7.234, -2.931], [-1.519, 1.426, -2.931], [-4.557, 7.234, -2.931], [-7.596, 7.234, -2.931], [0.0, 7.276, -1.897], [0.0, 1.469, -1.897], [-3.038, 7.276, -1.897], [-6.076, 7.276, -1.897], [-1.519, 4.288, -1.087], [1.519, 4.288, -1.087], [-4.557, 4.288, -1.087], [-4.557, 10.096, -1.087], [0.0, 3.079, -1.02], [-6.076, 8.886, -1.02], [-3.038, 3.079, -1.02], [-3.038, 8.886, -1.02], [0.0, 5.69, -0.913], [-6.076, 11.498, -0.913], [-3.038, 5.69, -0.913], [-6.076, 5.69, -0.913], [-1.519, 4.504, 0.913], [1.519, 4.504, 0.913], [-4.557, 4.504, 0.913], [-4.557, 10.312, 0.913], [-1.519, 7.116, 1.02], [-1.519, 1.308, 1.02], [-4.557, 7.116, 1.02], [-7.596, 7.116, 1.02], [0.0, 5.907, 1.087], [0.0, 0.099, 1.087], [-3.038, 5.907, 1.087], [-6.076, 5.907, 1.087], [-1.519, 2.918, 1.897], [1.519, 2.918, 1.897], [-4.557, 2.918, 1.897], [-4.557, 8.726, 1.897], [0.0, 2.961, 2.931], [-6.076, 8.769, 2.931], [-3.038, 2.961, 2.931], [-3.038, 8.769, 2.931], [0.0, 5.772, 3.02], [-6.076, 11.58, 3.02], [-3.038, 5.772, 3.02], [-6.076, 5.772, 3.02], [1.519, 5.814, 4.054], [-7.596, 5.814, 4.054], [-1.519, 5.814, 4.054], [-4.557, 5.814, 4.054], [0.0, 2.826, 4.864], [-6.076, 8.634, 4.864], [-3.038, 2.826, 4.864], [-3.038, 8.634, 4.864], [-7.596, 7.424, 4.931], [-4.557, 7.424, 4.931], [-1.519, 1.616, 4.931], [-1.519, 7.424, 4.931], [1.523, 4.23, 5.063], [-4.557, 10.041, 5.062], [-1.521, 4.233, 5.065], [-4.559, 4.232, 5.065], [-0.001, 3.042, 6.889], [-3.037, 3.047, 6.89], [-6.07, 8.849, 6.895], [-3.045, 8.851, 6.895], [0.001, 5.634, 6.987], [-6.079, 11.444, 7.003], [-6.071, 5.641, 7.0], [-3.047, 5.643, 7.004], [-4.555, 10.249, 7.04], [1.517, 4.432, 7.043], [-4.559, 4.434, 7.048], [-1.524, 4.441, 7.051], [0.01, 7.253, 7.81], [-0.001, 1.452, 7.829], [-6.063, 7.258, 7.834], [-3.06, 7.262, 7.841], [-1.516, 7.294, 8.846], [-7.589, 7.284, 8.868], [-1.521, 1.479, 8.879], [-4.565, 7.295, 8.923], [1.511, 4.311, 9.017], [-4.548, 10.134, 9.019], [-4.557, 4.338, 9.03], [-1.521, 4.32, 9.031], [-6.077, 10.14, 10.018], [-6.075, 4.4, 10.054], [-3.04, 4.316, 10.056], [0.001, 4.331, 10.068], [-1.484, 7.233, 10.718], [-7.605, 7.257, 10.757], [-1.54, 1.48, 10.784], [-0.006, 5.975, 10.949], [0.031, 0.144, 10.942], [-3.017, 8.546, 10.954], [-3.027, 5.963, 10.965], [-4.571, 7.265, 10.847], [0.002, 2.706, 10.996], [-6.091, 6.008, 11.008], [-3.054, 2.728, 11.036], [-6.1, 8.568, 11.041], [2.276, 6.05, 13.047], [-2.34, 8.945, 13.076], [-7.115, 9.061, 13.104], [-2.595, 6.128, 13.183], [-4.728, 7.81, 13.788], [-0.138, 4.983, 13.812], [-7.123, 6.333, 13.866], [-2.578, 3.409, 13.886], [-6.634, 4.324, 14.077], [-2.09, 1.384, 14.045], [-0.15, 2.31, 14.664], [-4.739, 5.184, 14.728], [1.328, 3.928, 14.893], [-3.253, 6.852, 14.963], [-5.456, 10.162, 15.077], [-0.921, 7.268, 15.098], [1.604, 5.993, 15.718], [-8.319, 6.505, 15.687], [-2.997, 8.883, 15.765], [-3.764, 3.583, 15.706], [-2.311, 5.217, 16.047], [-6.869, 8.133, 16.053], [-4.454, 6.916, 16.822], [0.114, 4.04, 16.777], [-6.852, 5.449, 16.951], [-2.28, 2.537, 16.939], [-4.95, 8.939, 16.922], [-0.373, 6.057, 16.91], [-6.311, 10.242, 17.863], [-1.754, 7.328, 17.872], [-4.353, 4.273, 17.778], [0.202, 1.384, 17.759], [-5.734, 5.556, 18.762], [-1.183, 2.642, 18.764], [-3.82, 9.089, 18.719], [0.744, 6.184, 18.709], [-6.235, 7.602, 18.874], [-1.673, 4.69, 18.859], [-3.81, 6.4, 19.553], [0.749, 3.494, 19.535], [-2.287, 8.046, 19.867], [2.278, 5.134, 19.86], [-7.662, 5.607, 19.96], [-3.103, 2.701, 19.957], [-5.168, 4.351, 20.575], [-0.608, 1.446, 20.572], [-7.514, 7.73, 20.667], [-2.95, 4.818, 20.66], [-5.989, 9.37, 20.996], [-1.431, 6.464, 20.977], [-3.567, 8.176, 21.67], [0.995, 5.263, 21.655], [-5.984, 6.679, 21.825], [-1.419, 3.775, 21.812], [-7.094, 4.414, 21.766], [-2.543, 1.499, 21.766], [-8.478, 5.674, 22.77], [-3.923, 2.784, 22.752], [-3.484, 5.537, 22.657], [1.072, 2.624, 22.666], [-4.863, 6.809, 23.62], [-0.289, 3.925, 23.607], [-5.997, 4.516, 23.593], [-1.426, 1.606, 23.58], [-5.354, 8.827, 23.753], [-0.787, 5.948, 23.708]]}, "structure_relaxed_in_r2scan": {"lattice_angstrom": [[3.038, 5.808, 0.0], [-9.115, 5.808, 0.0], [2.43, -3.068, 40.573]], "species": ["Pd", "Pd", "B", "Pd", "Pd", "B", "Pd", "Pd", "B", "B", "Pd", "Pd", "B", "B", "Pd", "Pd", "Pd", "Pd", "Pd", "Pd", "Pd", "Pd", "O", "O", "O", "O", "Ga", "O", "O", "O", "O", "Ga", "Ga", "Ga", "Ga", "Ga", "Ga", "Ga", "O", "O", "O", "O", "O", "O", "O", "O", "Ga", "Ga", "Ga", "Ga", "Ga", "Ga", "Ga", "Ga", "O", "O", "O", "O", "O", "O", "O", "O", "O", "O", "O", "O", "O", "O", "O", "O", "Ga", "Ga", "Ga", "Ga", "Ga", "Ga", "Ga", "Ga", "O", "O", "O", "O", "O", "O", "O", "O", "Ga", "Ga", "Ga", "Ga", "Ga", "Ga", "Ga", "Ga", "O", "O", "O", "O", "O", "O", "O", "O", "O", "O", "O", "O", "O", "O", "O", "O", "Ga", "Ga", "Ga", "Ga", "Ga", "Ga", "Ga", "Ga", "O", "O", "O", "O", "O", "O", "O", "O", "Ga", "Ga", "Ga", "Ga", "Ga", "Ga", "Ga", "Ga", "O", "O", "O", "O", "O", "O", "O", "O", "O", "O", "O", "O", "O", "O", "O", "O", "Ga", "Ga", "Ga", "Ga", "Ga", "Ga", "Ga", "Ga", "O", "O", "O", "O", "O", "O", "O", "O", "Ga", "Ga", "Ga", "Ga", "Ga", "Ga", "Ga", "O", "O", "O", "O", "Ga", "O", "O", "O", "O", "Pd", "Pd", "Pd", "Pd", "Pd", "Pd", "Pd", "Pd", "B", "B", "Pd", "Pd", "B", "B", "Pd", "Pd", "Pd", "B", "Pd", "B", "Pd", "Pd", "Pd", "Pd", "Pd", "Pd", "B", "B", "Pd", "Pd", "Pd", "Pd", "B", "B", "Pd", "Pd", "Pd", "Pd", "Pd", "Pd", "B", "B", "Pd", "Pd", "Pd", "Pd", "B", "B", "Pd", "Pd", "Pd", "Pd", "Pd", "Pd", "B", "B", "Pd", "Pd", "Pd", "Pd", "B", "B", "Pd", "Pd", "Pd", "Pd"], "cartesian_positions_angstrom": [[-0.751, 7.817, -16.116], [-5.315, 10.733, -16.123], [-6.895, 6.583, -15.774], [-4.613, 7.098, -15.758], [-0.095, 4.183, -15.718], [-2.345, 3.667, -15.749], [-6.72, 8.702, -15.125], [-2.188, 5.808, -15.105], [-4.384, 9.142, -14.996], [0.166, 6.257, -14.934], [-5.933, 4.993, -14.743], [-1.406, 2.074, -14.67], [0.542, 2.949, -14.056], [-4.028, 5.837, -14.065], [-8.077, 6.729, -13.951], [-3.536, 3.81, -13.922], [1.643, 5.21, -13.842], [-2.9, 8.177, -13.793], [-5.011, 9.831, -13.192], [-0.535, 6.904, -13.135], [-5.296, 6.984, -13.052], [-0.756, 4.092, -13.026], [-1.478, 7.437, -11.013], [-7.575, 7.479, -10.977], [-4.538, 4.195, -10.947], [-1.517, 1.692, -10.941], [-3.022, 8.747, -10.896], [-4.585, 10.045, -10.928], [-4.589, 7.469, -10.918], [-1.55, 4.254, -10.903], [1.531, 4.227, -10.903], [0.025, 2.916, -10.78], [-3.027, 2.952, -10.752], [-6.108, 8.775, -10.7], [1.519, 5.872, -10.044], [-7.594, 5.878, -10.034], [-4.56, 5.811, -10.035], [-1.518, 5.874, -9.998], [0.002, 0.069, -8.992], [-6.078, 5.86, -8.994], [-3.047, 5.873, -8.985], [0.008, 5.88, -8.98], [-3.032, 8.714, -8.92], [0.005, 2.921, -8.853], [-3.04, 2.916, -8.845], [-6.078, 8.721, -8.815], [-4.525, 8.744, -7.844], [-4.576, 2.942, -7.846], [-1.517, 2.941, -7.823], [1.51, 2.948, -7.8], [-6.072, 11.558, -7.044], [-6.075, 5.758, -7.044], [0.0, 5.763, -7.038], [-3.042, 5.753, -7.036], [-4.547, 10.354, -6.968], [-4.564, 4.548, -6.966], [-1.518, 4.556, -6.96], [1.518, 4.559, -6.943], [-4.55, 7.154, -6.87], [-1.526, 7.159, -6.872], [-7.597, 7.15, -6.863], [-1.517, 1.348, -6.863], [-3.039, 5.968, -5.038], [-0.004, 5.972, -5.037], [-6.074, 5.969, -5.04], [0.003, 0.16, -5.039], [-3.038, 8.578, -4.931], [-3.038, 2.77, -4.931], [-6.076, 8.578, -4.931], [0.0, 2.77, -4.931], [-1.519, 7.369, -4.864], [-1.519, 1.561, -4.864], [-4.557, 7.369, -4.864], [-7.596, 7.369, -4.864], [-3.038, 4.38, -4.054], [0.0, 4.38, -4.054], [-6.076, 4.38, -4.054], [-6.076, 10.188, -4.054], [-1.519, 4.423, -3.02], [1.519, 4.423, -3.02], [-4.557, 4.423, -3.02], [-4.557, 10.231, -3.02], [-1.519, 7.234, -2.931], [-1.519, 1.426, -2.931], [-4.557, 7.234, -2.931], [-7.596, 7.234, -2.931], [0.0, 7.276, -1.897], [0.0, 1.469, -1.897], [-3.038, 7.276, -1.897], [-6.076, 7.276, -1.897], [-1.519, 4.288, -1.087], [1.519, 4.288, -1.087], [-4.557, 4.288, -1.087], [-4.557, 10.096, -1.087], [0.0, 3.079, -1.02], [-6.076, 8.886, -1.02], [-3.038, 3.079, -1.02], [-3.038, 8.886, -1.02], [0.0, 5.69, -0.913], [-6.076, 11.498, -0.913], [-3.038, 5.69, -0.913], [-6.076, 5.69, -0.913], [-1.519, 4.504, 0.913], [1.519, 4.504, 0.913], [-4.557, 4.504, 0.913], [-4.557, 10.312, 0.913], [-1.519, 7.116, 1.02], [-1.519, 1.308, 1.02], [-4.557, 7.116, 1.02], [-7.596, 7.116, 1.02], [0.0, 5.907, 1.087], [0.0, 0.099, 1.087], [-3.038, 5.907, 1.087], [-6.076, 5.907, 1.087], [-1.519, 2.918, 1.897], [1.519, 2.918, 1.897], [-4.557, 2.918, 1.897], [-4.557, 8.726, 1.897], [0.0, 2.961, 2.931], [-6.076, 8.769, 2.931], [-3.038, 2.961, 2.931], [-3.038, 8.769, 2.931], [0.0, 5.772, 3.02], [-6.076, 11.58, 3.02], [-3.038, 5.772, 3.02], [-6.076, 5.772, 3.02], [1.519, 5.814, 4.054], [-7.596, 5.814, 4.054], [-1.519, 5.814, 4.054], [-4.557, 5.814, 4.054], [0.0, 2.826, 4.864], [-6.076, 8.634, 4.864], [-3.038, 2.826, 4.864], [-3.038, 8.634, 4.864], [-7.596, 7.424, 4.931], [-4.557, 7.424, 4.931], [-1.519, 1.616, 4.931], [-1.519, 7.424, 4.931], [1.522, 4.223, 5.037], [-4.558, 10.034, 5.038], [-1.523, 4.226, 5.038], [-4.561, 4.225, 5.04], [-0.003, 3.039, 6.862], [-3.037, 3.046, 6.862], [-6.07, 8.844, 6.871], [-3.047, 8.849, 6.869], [0.001, 5.636, 6.941], [-6.079, 11.448, 6.96], [-6.071, 5.647, 6.966], [-3.05, 5.649, 6.966], [-4.555, 10.251, 7.036], [1.518, 4.432, 7.038], [-4.56, 4.438, 7.043], [-1.524, 4.445, 7.043], [0.008, 7.248, 7.798], [-0.004, 1.446, 7.823], [-6.06, 7.253, 7.846], [-3.073, 7.259, 7.842], [-1.519, 7.283, 8.811], [-7.596, 7.279, 8.846], [-1.526, 1.467, 8.852], [-4.566, 7.289, 8.919], [1.51, 4.314, 8.98], [-4.551, 10.128, 8.984], [-4.558, 4.334, 8.992], [-1.523, 4.317, 8.99], [-6.079, 10.128, 9.999], [-6.076, 4.383, 10.033], [-3.041, 4.315, 10.032], [-0.002, 4.322, 10.042], [-1.49, 7.227, 10.695], [-7.61, 7.24, 10.753], [-1.547, 1.471, 10.779], [-0.017, 5.968, 10.898], [0.028, 0.132, 10.903], [-3.008, 8.531, 10.914], [-3.012, 5.957, 10.923], [-4.578, 7.254, 10.896], [-0.005, 2.695, 10.941], [-6.098, 5.998, 10.946], [-3.062, 2.716, 10.974], [-6.121, 8.564, 11.012], [2.24, 6.089, 13.019], [-2.337, 8.998, 13.055], [-7.098, 9.085, 13.127], [-2.622, 6.154, 13.19], [-4.733, 7.808, 13.784], [-0.16, 4.968, 13.834], [-7.137, 6.369, 13.917], [-2.596, 3.447, 13.942], [-6.644, 4.343, 14.062], [-2.101, 1.418, 14.05], [-0.152, 2.296, 14.663], [-4.741, 5.185, 14.74], [1.314, 3.918, 14.928], [-3.252, 6.842, 14.992], [-5.448, 10.177, 15.098], [-0.914, 7.283, 15.121], [1.575, 5.992, 15.712], [-8.33, 6.51, 15.743], [-3.023, 8.885, 15.753], [-3.777, 3.592, 15.765], [-2.32, 5.249, 16.116], [-6.884, 8.166, 16.11], [-4.47, 6.926, 16.835], [0.09, 4.037, 16.781], [-6.848, 5.451, 16.988], [-2.277, 2.537, 16.98], [-4.959, 8.952, 16.948], [-0.385, 6.063, 16.936], [-6.305, 10.294, 17.872], [-1.748, 7.376, 17.885], [-4.356, 4.275, 17.802], [0.198, 1.384, 17.788], [-5.705, 5.609, 18.771], [-1.163, 2.685, 18.78], [-3.841, 9.096, 18.747], [0.722, 6.185, 18.74], [-6.23, 7.638, 18.899], [-1.672, 4.721, 18.884], [-3.789, 6.416, 19.553], [0.766, 3.508, 19.529], [-2.274, 8.067, 19.877], [2.293, 5.151, 19.868], [-7.64, 5.633, 19.999], [-3.081, 2.726, 20.002], [-5.167, 4.375, 20.565], [-0.608, 1.468, 20.568], [-7.502, 7.758, 20.698], [-2.936, 4.842, 20.69], [-5.975, 9.401, 21.038], [-1.42, 6.494, 21.014], [-3.537, 8.189, 21.683], [1.022, 5.271, 21.668], [-5.931, 6.726, 21.828], [-1.367, 3.815, 21.818], [-7.085, 4.416, 21.79], [-2.543, 1.492, 21.797], [-8.444, 5.721, 22.778], [-3.89, 2.83, 22.763], [-3.46, 5.535, 22.682], [1.098, 2.618, 22.695], [-4.82, 6.851, 23.63], [-0.248, 3.963, 23.616], [-5.968, 4.569, 23.589], [-1.398, 1.656, 23.578], [-5.296, 8.878, 23.785], [-0.736, 5.989, 23.733]]}}, {"contact_face": "(110)", "contact_strains_percent": [-0.8, -5.3], "area_angstrom2": 70.6, "formula": "B24Ga64O96Pd64", "electron_barrier_eV": 0.57, "hole_barrier_eV": 3.61, "interface_energy_J_per_m2": 1.8, "k_mesh": [4, 4, 1], "largest_force_eV_per_angstrom": 0.085, "relaxation_settled": true, "thickest_mixed_layer_angstrom": 0.0, "contact_atoms": 88, "contact_atoms_over_3.6_angstrom_from_the_semiconductors": 68, "structure_from_the_learned_potential": {"lattice_angstrom": [[3.038, 5.808, 0.0], [-9.115, 5.808, 0.0], [-0.91, 3.063, 40.523]], "species": ["Pd", "Pd", "B", "Pd", "Pd", "B", "Pd", "Pd", "B", "B", "Pd", "Pd", "B", "B", "Pd", "Pd", "Pd", "Pd", "Pd", "Pd", "Pd", "Pd", "O", "O", "O", "O", "O", "O", "Ga", "O", "O", "Ga", "Ga", "Ga", "Ga", "Ga", "Ga", "Ga", "O", "O", "O", "O", "O", "O", "O", "O", "Ga", "Ga", "Ga", "Ga", "Ga", "Ga", "Ga", "Ga", "O", "O", "O", "O", "O", "O", "O", "O", "O", "O", "O", "O", "O", "O", "O", "O", "Ga", "Ga", "Ga", "Ga", "Ga", "Ga", "Ga", "Ga", "O", "O", "O", "O", "O", "O", "O", "O", "Ga", "Ga", "Ga", "Ga", "Ga", "Ga", "Ga", "Ga", "O", "O", "O", "O", "O", "O", "O", "O", "O", "O", "O", "O", "O", "O", "O", "O", "Ga", "Ga", "Ga", "Ga", "Ga", "Ga", "Ga", "Ga", "O", "O", "O", "O", "O", "O", "O", "O", "Ga", "Ga", "Ga", "Ga", "Ga", "Ga", "Ga", "Ga", "O", "O", "O", "O", "O", "O", "O", "O", "O", "O", "O", "O", "O", "O", "O", "O", "Ga", "Ga", "Ga", "Ga", "Ga", "Ga", "Ga", "Ga", "O", "O", "O", "O", "O", "O", "O", "O", "Ga", "Ga", "Ga", "Ga", "Ga", "Ga", "Ga", "O", "O", "O", "O", "O", "Ga", "O", "O", "O", "Pd", "Pd", "Pd", "Pd", "Pd", "Pd", "Pd", "Pd", "B", "B", "Pd", "Pd", "B", "B", "Pd", "Pd", "B", "Pd", "Pd", "B", "Pd", "Pd", "Pd", "Pd", "Pd", "Pd", "B", "B", "Pd", "Pd", "Pd", "Pd", "B", "B", "Pd", "Pd", "Pd", "Pd", "Pd", "Pd", "B", "B", "Pd", "Pd", "Pd", "Pd", "B", "B", "Pd", "Pd", "Pd", "Pd", "Pd", "Pd", "B", "B", "Pd", "Pd", "Pd", "Pd", "B", "B", "Pd", "Pd", "Pd", "Pd"], "cartesian_positions_angstrom": [[0.769, 3.81, -16.046], [-3.791, 6.705, -16.045], [-5.246, 5.072, -15.71], [-4.475, 10.372, -15.754], [0.128, 7.48, -15.716], [-0.678, 2.182, -15.683], [-2.402, 8.755, -15.095], [2.183, 5.839, -15.076], [-4.73, 8.337, -14.965], [-0.142, 5.413, -14.894], [-6.214, 6.669, -14.716], [-1.623, 3.794, -14.658], [-3.568, 2.873, -14.046], [-8.113, 5.802, -14.065], [-4.054, 4.896, -13.889], [0.516, 2.005, -13.86], [-1.618, 6.465, -13.822], [-6.199, 9.299, -13.779], [-4.065, 7.62, -13.182], [0.52, 4.731, -13.1], [-6.849, 4.633, -13.052], [-2.244, 1.72, -13.056], [-7.613, 7.492, -11.032], [1.497, 4.248, -11.018], [-4.571, 4.21, -11.007], [-4.549, 7.444, -10.985], [-1.522, 7.459, -10.976], [-1.52, 4.19, -10.969], [-6.091, 8.745, -10.856], [-1.489, 1.63, -10.958], [-4.535, 10.032, -10.933], [-3.059, 2.957, -10.779], [-0.01, 2.932, -10.758], [-3.004, 8.711, -10.721], [-1.516, 5.827, -10.067], [-7.592, 5.894, -10.056], [-4.557, 5.809, -10.05], [1.52, 5.827, -10.012], [-3.037, 5.856, -9.03], [-6.075, 5.876, -9.028], [0.012, 0.06, -9.018], [-0.007, 5.852, -9.014], [-6.084, 8.728, -8.928], [-3.041, 2.907, -8.876], [0.005, 2.907, -8.869], [-3.036, 8.716, -8.848], [-4.581, 8.747, -7.842], [1.533, 2.936, -7.837], [-1.52, 2.938, -7.826], [-4.549, 2.934, -7.809], [-3.039, 5.76, -7.05], [-6.078, 5.755, -7.046], [-6.072, 11.568, -7.04], [-0.001, 5.75, -7.04], [-4.561, 10.36, -6.997], [1.526, 4.554, -7.001], [-4.556, 4.559, -6.993], [-1.521, 4.551, -6.985], [-4.566, 7.154, -6.898], [-7.588, 7.154, -6.895], [-1.518, 1.34, -6.893], [-1.517, 7.146, -6.885], [-3.041, 5.964, -5.064], [0.004, 5.961, -5.062], [-6.078, 5.962, -5.064], [0.002, 0.156, -5.062], [-3.038, 8.578, -4.931], [-3.038, 2.77, -4.931], [-6.076, 8.578, -4.931], [0.0, 2.77, -4.931], [-1.519, 7.369, -4.864], [-1.519, 1.561, -4.864], [-4.557, 7.369, -4.864], [-7.596, 7.369, -4.864], [-3.038, 4.38, -4.054], [0.0, 4.38, -4.054], [-6.076, 4.38, -4.054], [-6.076, 10.188, -4.054], [-1.519, 4.423, -3.02], [1.519, 4.423, -3.02], [-4.557, 4.423, -3.02], [-4.557, 10.231, -3.02], [-1.519, 7.234, -2.931], [-1.519, 1.426, -2.931], [-4.557, 7.234, -2.931], [-7.596, 7.234, -2.931], [0.0, 7.276, -1.897], [0.0, 1.469, -1.897], [-3.038, 7.276, -1.897], [-6.076, 7.276, -1.897], [-1.519, 4.288, -1.087], [1.519, 4.288, -1.087], [-4.557, 4.288, -1.087], [-4.557, 10.096, -1.087], [0.0, 3.079, -1.02], [-6.076, 8.886, -1.02], [-3.038, 3.079, -1.02], [-3.038, 8.886, -1.02], [0.0, 5.69, -0.913], [-6.076, 11.498, -0.913], [-3.038, 5.69, -0.913], [-6.076, 5.69, -0.913], [-1.519, 4.504, 0.913], [1.519, 4.504, 0.913], [-4.557, 4.504, 0.913], [-4.557, 10.312, 0.913], [-1.519, 7.116, 1.02], [-1.519, 1.308, 1.02], [-4.557, 7.116, 1.02], [-7.596, 7.116, 1.02], [0.0, 5.907, 1.087], [0.0, 0.099, 1.087], [-3.038, 5.907, 1.087], [-6.076, 5.907, 1.087], [-1.519, 2.918, 1.897], [1.519, 2.918, 1.897], [-4.557, 2.918, 1.897], [-4.557, 8.726, 1.897], [0.0, 2.961, 2.931], [-6.076, 8.769, 2.931], [-3.038, 2.961, 2.931], [-3.038, 8.769, 2.931], [0.0, 5.772, 3.02], [-6.076, 11.58, 3.02], [-3.038, 5.772, 3.02], [-6.076, 5.772, 3.02], [1.519, 5.814, 4.054], [-7.596, 5.814, 4.054], [-1.519, 5.814, 4.054], [-4.557, 5.814, 4.054], [0.0, 2.826, 4.864], [-6.076, 8.634, 4.864], [-3.038, 2.826, 4.864], [-3.038, 8.634, 4.864], [-7.596, 7.424, 4.931], [-4.557, 7.424, 4.931], [-1.519, 1.616, 4.931], [-1.519, 7.424, 4.931], [1.518, 4.23, 5.062], [-4.561, 10.041, 5.064], [-1.518, 4.232, 5.065], [-4.554, 4.231, 5.066], [-3.039, 8.858, 6.886], [-6.076, 8.853, 6.893], [-0.007, 3.042, 6.896], [-3.03, 3.039, 6.899], [-6.074, 5.642, 6.987], [-3.04, 5.635, 6.996], [0.004, 5.64, 6.999], [-6.084, 11.448, 7.002], [-4.557, 10.252, 7.041], [1.515, 4.435, 7.04], [-1.519, 4.44, 7.046], [-4.558, 4.434, 7.051], [-3.045, 7.262, 7.81], [-6.073, 7.257, 7.826], [-0.013, 1.452, 7.835], [0.023, 7.256, 7.842], [-1.521, 7.284, 8.848], [-7.6, 7.284, 8.866], [-4.553, 7.286, 8.877], [-1.51, 1.464, 8.925], [-4.548, 10.146, 9.015], [1.508, 4.323, 9.019], [-1.52, 4.317, 9.028], [-4.559, 4.336, 9.032], [-6.077, 10.174, 10.013], [-3.037, 4.386, 10.052], [-0.003, 4.298, 10.058], [-6.079, 4.366, 10.071], [-1.553, 7.29, 10.722], [-7.587, 7.263, 10.755], [-4.539, 7.237, 10.78], [-0.021, 5.968, 10.934], [-6.107, 8.562, 10.958], [-6.077, 6.003, 10.972], [-3.035, 8.542, 10.98], [-3.048, 2.748, 10.982], [-1.506, 1.448, 10.853], [-3.024, 5.983, 11.01], [0.023, 0.138, 11.017], [0.016, 2.699, 11.033], [-5.345, 8.47, 13.056], [-0.741, 5.558, 13.056], [-8.112, 5.46, 13.095], [-3.522, 2.572, 13.179], [1.651, 6.696, 13.777], [-2.934, 9.534, 13.814], [1.008, 2.379, 13.861], [-3.54, 5.293, 13.89], [0.526, 4.394, 14.067], [-4.024, 7.316, 14.05], [-5.969, 6.396, 14.661], [-1.376, 3.52, 14.72], [-4.41, 10.584, 14.886], [0.181, 7.66, 14.959], [-6.73, 10.159, 15.076], [-2.148, 7.243, 15.092], [-6.914, 8.01, 15.677], [-4.675, 8.518, 15.718], [-0.073, 5.626, 15.757], [-2.344, 5.119, 15.703], [-3.8, 3.485, 16.05], [-8.36, 6.382, 16.051], [-1.662, 1.79, 16.816], [-6.228, 4.667, 16.773], [0.74, 3.256, 16.948], [-3.83, 6.164, 16.93], [1.874, 5.574, 16.922], [-2.699, 8.459, 16.903], [-1.756, 4.432, 17.774], [-6.311, 7.319, 17.753], [-5.878, 10.079, 17.863], [-1.321, 7.185, 17.87], [-0.376, 3.152, 18.764], [-4.925, 6.064, 18.758], [0.746, 5.424, 18.717], [-3.815, 8.323, 18.7], [0.121, 1.105, 18.865], [-4.44, 4.016, 18.861], [-2.307, 2.307, 19.546], [-6.861, 5.206, 19.532], [-0.791, 6.469, 19.862], [-5.339, 9.37, 19.859], [1.56, 3.092, 19.951], [-3.0, 5.999, 19.959], [-0.938, 4.348, 20.574], [-5.493, 7.249, 20.565], [-7.708, 6.782, 20.657], [-3.16, 3.881, 20.66], [-6.197, 10.946, 20.979], [-1.643, 8.048, 20.992], [0.489, 6.344, 21.658], [-4.064, 9.24, 21.661], [-0.128, 2.019, 21.806], [-4.681, 4.928, 21.823], [0.993, 4.298, 21.761], [-3.573, 7.194, 21.764], [-2.622, 3.173, 22.661], [-7.179, 6.068, 22.653], [-6.742, 8.821, 22.75], [-2.186, 5.935, 22.771], [-1.256, 1.878, 23.604], [-5.798, 4.8, 23.621], [-0.123, 4.188, 23.573], [-4.667, 7.088, 23.59], [2.273, 5.659, 23.707], [-2.275, 8.59, 23.749]]}, "structure_relaxed_in_r2scan": {"lattice_angstrom": [[3.038, 5.808, 0.0], [-9.115, 5.808, 0.0], [-0.962, 2.992, 40.568]], "species": ["Pd", "Pd", "B", "Pd", "Pd", "B", "Pd", "Pd", "B", "B", "Pd", "Pd", "B", "B", "Pd", "Pd", "Pd", "Pd", "Pd", "Pd", "Pd", "Pd", "O", "O", "O", "O", "O", "O", "Ga", "O", "O", "Ga", "Ga", "Ga", "Ga", "Ga", "Ga", "Ga", "O", "O", "O", "O", "O", "O", "O", "O", "Ga", "Ga", "Ga", "Ga", "Ga", "Ga", "Ga", "Ga", "O", "O", "O", "O", "O", "O", "O", "O", "O", "O", "O", "O", "O", "O", "O", "O", "Ga", "Ga", "Ga", "Ga", "Ga", "Ga", "Ga", "Ga", "O", "O", "O", "O", "O", "O", "O", "O", "Ga", "Ga", "Ga", "Ga", "Ga", "Ga", "Ga", "Ga", "O", "O", "O", "O", "O", "O", "O", "O", "O", "O", "O", "O", "O", "O", "O", "O", "Ga", "Ga", "Ga", "Ga", "Ga", "Ga", "Ga", "Ga", "O", "O", "O", "O", "O", "O", "O", "O", "Ga", "Ga", "Ga", "Ga", "Ga", "Ga", "Ga", "Ga", "O", "O", "O", "O", "O", "O", "O", "O", "O", "O", "O", "O", "O", "O", "O", "O", "Ga", "Ga", "Ga", "Ga", "Ga", "Ga", "Ga", "Ga", "O", "O", "O", "O", "O", "O", "O", "O", "Ga", "Ga", "Ga", "Ga", "Ga", "Ga", "Ga", "O", "O", "O", "O", "O", "Ga", "O", "O", "O", "Pd", "Pd", "Pd", "Pd", "Pd", "Pd", "Pd", "Pd", "B", "B", "Pd", "Pd", "B", "B", "Pd", "Pd", "B", "Pd", "Pd", "B", "Pd", "Pd", "Pd", "Pd", "Pd", "Pd", "B", "B", "Pd", "Pd", "Pd", "Pd", "B", "B", "Pd", "Pd", "Pd", "Pd", "Pd", "Pd", "B", "B", "Pd", "Pd", "Pd", "Pd", "B", "B", "Pd", "Pd", "Pd", "Pd", "Pd", "Pd", "B", "B", "Pd", "Pd", "Pd", "Pd", "B", "B", "Pd", "Pd", "Pd", "Pd"], "cartesian_positions_angstrom": [[0.772, 3.865, -16.107], [-3.782, 6.764, -16.133], [-5.241, 5.101, -15.781], [-4.483, 10.394, -15.758], [0.115, 7.505, -15.718], [-0.669, 2.211, -15.741], [-2.376, 8.79, -15.124], [2.206, 5.88, -15.105], [-4.715, 8.349, -15.001], [-0.141, 5.43, -14.929], [-6.2, 6.688, -14.741], [-1.611, 3.804, -14.666], [-3.561, 2.935, -14.059], [-8.106, 5.844, -14.065], [-4.057, 4.96, -13.958], [0.519, 2.064, -13.914], [-1.626, 6.47, -13.846], [-6.197, 9.319, -13.796], [-4.081, 7.663, -13.197], [0.556, 4.781, -13.127], [-6.84, 4.701, -13.043], [-2.271, 1.784, -13.032], [-7.614, 7.486, -10.971], [1.48, 4.242, -10.991], [-4.577, 4.2, -10.951], [-4.534, 7.443, -10.948], [-1.53, 7.453, -10.927], [-1.52, 4.179, -10.916], [-6.092, 8.738, -10.893], [-1.486, 1.618, -10.918], [-4.526, 10.019, -10.9], [-3.062, 2.952, -10.779], [-0.01, 2.917, -10.751], [-3.007, 8.708, -10.703], [-1.519, 5.819, -10.044], [-7.592, 5.879, -10.038], [-4.56, 5.812, -10.033], [1.519, 5.815, -9.996], [-3.04, 5.845, -8.993], [-6.076, 5.866, -8.991], [0.011, 0.043, -8.985], [-0.008, 5.844, -8.98], [-6.082, 8.729, -8.918], [-3.043, 2.902, -8.852], [0.002, 2.906, -8.843], [-3.038, 8.712, -8.816], [-4.588, 8.746, -7.842], [1.538, 2.932, -7.844], [-1.522, 2.936, -7.823], [-4.55, 2.933, -7.802], [-3.04, 5.754, -7.044], [-6.079, 5.748, -7.041], [-6.074, 11.559, -7.036], [-0.0, 5.74, -7.036], [-4.563, 10.351, -6.958], [1.526, 4.54, -6.965], [-4.557, 4.55, -6.951], [-1.524, 4.543, -6.948], [-4.568, 7.153, -6.872], [-7.589, 7.15, -6.872], [-1.519, 1.337, -6.867], [-1.518, 7.141, -6.86], [-3.042, 5.97, -5.038], [0.004, 5.967, -5.039], [-6.079, 5.968, -5.038], [0.001, 0.162, -5.038], [-3.038, 8.578, -4.931], [-3.038, 2.77, -4.931], [-6.076, 8.578, -4.931], [0.0, 2.77, -4.931], [-1.519, 7.369, -4.864], [-1.519, 1.561, -4.864], [-4.557, 7.369, -4.864], [-7.596, 7.369, -4.864], [-3.038, 4.38, -4.054], [0.0, 4.38, -4.054], [-6.076, 4.38, -4.054], [-6.076, 10.188, -4.054], [-1.519, 4.423, -3.02], [1.519, 4.423, -3.02], [-4.557, 4.423, -3.02], [-4.557, 10.231, -3.02], [-1.519, 7.234, -2.931], [-1.519, 1.426, -2.931], [-4.557, 7.234, -2.931], [-7.596, 7.234, -2.931], [0.0, 7.276, -1.897], [0.0, 1.469, -1.897], [-3.038, 7.276, -1.897], [-6.076, 7.276, -1.897], [-1.519, 4.288, -1.087], [1.519, 4.288, -1.087], [-4.557, 4.288, -1.087], [-4.557, 10.096, -1.087], [0.0, 3.079, -1.02], [-6.076, 8.886, -1.02], [-3.038, 3.079, -1.02], [-3.038, 8.886, -1.02], [0.0, 5.69, -0.913], [-6.076, 11.498, -0.913], [-3.038, 5.69, -0.913], [-6.076, 5.69, -0.913], [-1.519, 4.504, 0.913], [1.519, 4.504, 0.913], [-4.557, 4.504, 0.913], [-4.557, 10.312, 0.913], [-1.519, 7.116, 1.02], [-1.519, 1.308, 1.02], [-4.557, 7.116, 1.02], [-7.596, 7.116, 1.02], [0.0, 5.907, 1.087], [0.0, 0.099, 1.087], [-3.038, 5.907, 1.087], [-6.076, 5.907, 1.087], [-1.519, 2.918, 1.897], [1.519, 2.918, 1.897], [-4.557, 2.918, 1.897], [-4.557, 8.726, 1.897], [0.0, 2.961, 2.931], [-6.076, 8.769, 2.931], [-3.038, 2.961, 2.931], [-3.038, 8.769, 2.931], [0.0, 5.772, 3.02], [-6.076, 11.58, 3.02], [-3.038, 5.772, 3.02], [-6.076, 5.772, 3.02], [1.519, 5.814, 4.054], [-7.596, 5.814, 4.054], [-1.519, 5.814, 4.054], [-4.557, 5.814, 4.054], [0.0, 2.826, 4.864], [-6.076, 8.634, 4.864], [-3.038, 2.826, 4.864], [-3.038, 8.634, 4.864], [-7.596, 7.424, 4.931], [-4.557, 7.424, 4.931], [-1.519, 1.616, 4.931], [-1.519, 7.424, 4.931], [1.519, 4.224, 5.037], [-4.561, 10.036, 5.038], [-1.516, 4.226, 5.037], [-4.553, 4.224, 5.037], [-3.039, 8.862, 6.858], [-6.076, 8.858, 6.866], [-0.006, 3.045, 6.871], [-3.027, 3.042, 6.871], [-6.072, 5.653, 6.947], [-3.038, 5.645, 6.948], [0.007, 5.652, 6.956], [-6.082, 11.463, 6.965], [-4.557, 10.263, 7.034], [1.518, 4.444, 7.034], [-1.515, 4.447, 7.038], [-4.555, 4.441, 7.041], [-3.045, 7.262, 7.798], [-6.073, 7.259, 7.822], [-0.017, 1.456, 7.844], [0.033, 7.257, 7.84], [-1.519, 7.29, 8.812], [-7.596, 7.29, 8.843], [-4.551, 7.292, 8.85], [-1.512, 1.467, 8.917], [-4.547, 10.16, 8.977], [1.511, 4.345, 8.982], [-1.518, 4.331, 8.988], [-4.554, 4.352, 8.989], [-6.074, 10.189, 9.993], [-3.034, 4.384, 10.029], [-0.002, 4.318, 10.035], [-6.074, 4.377, 10.041], [-1.548, 7.296, 10.698], [-7.582, 7.281, 10.751], [-4.531, 7.244, 10.776], [-0.03, 5.986, 10.895], [-6.107, 8.579, 10.916], [-6.072, 6.016, 10.914], [-3.024, 8.551, 10.922], [-3.061, 2.753, 10.942], [-1.5, 1.459, 10.894], [-3.016, 5.996, 10.948], [0.042, 0.146, 10.988], [0.022, 2.712, 10.968], [-5.298, 8.428, 13.022], [-0.73, 5.515, 13.042], [-8.124, 5.43, 13.118], [-3.488, 2.55, 13.193], [1.666, 6.703, 13.783], [-2.905, 9.552, 13.837], [1.029, 2.341, 13.905], [-3.51, 5.255, 13.947], [0.538, 4.368, 14.058], [-4.006, 7.28, 14.051], [-5.956, 6.41, 14.658], [-1.367, 3.525, 14.735], [-4.388, 10.594, 14.921], [0.187, 7.673, 14.994], [-6.736, 10.143, 15.095], [-2.154, 7.232, 15.117], [-6.898, 8.004, 15.732], [-4.644, 8.519, 15.709], [-0.046, 5.63, 15.75], [-2.328, 5.114, 15.77], [-3.786, 3.453, 16.124], [-8.339, 6.351, 16.097], [-1.635, 1.782, 16.83], [-6.198, 4.668, 16.778], [0.74, 3.257, 16.987], [-3.829, 6.166, 16.979], [1.89, 5.562, 16.945], [-2.685, 8.452, 16.932], [-1.75, 4.43, 17.806], [-6.305, 7.324, 17.779], [-5.875, 10.032, 17.866], [-1.326, 7.132, 17.882], [-0.398, 3.101, 18.771], [-4.951, 6.013, 18.773], [0.77, 5.421, 18.743], [-3.79, 8.326, 18.737], [0.124, 1.07, 18.885], [-4.439, 3.98, 18.893], [-2.322, 2.29, 19.547], [-6.872, 5.199, 19.524], [-0.803, 6.451, 19.874], [-5.358, 9.358, 19.861], [1.531, 3.075, 19.992], [-3.027, 5.976, 20.0], [-0.943, 4.33, 20.567], [-5.499, 7.237, 20.56], [-7.723, 6.763, 20.686], [-3.168, 3.856, 20.698], [-6.204, 10.923, 21.012], [-1.654, 8.014, 21.035], [0.465, 6.335, 21.674], [-4.088, 9.233, 21.666], [-0.182, 1.983, 21.815], [-4.737, 4.887, 21.822], [0.988, 4.305, 21.789], [-3.574, 7.2, 21.789], [-2.653, 3.18, 22.694], [-7.201, 6.08, 22.678], [-6.778, 8.78, 22.752], [-2.222, 5.886, 22.78], [-1.304, 1.838, 23.612], [-5.844, 4.758, 23.627], [-0.153, 4.144, 23.573], [-4.7, 7.042, 23.582], [2.222, 5.619, 23.73], [-2.331, 8.54, 23.782]]}}], "notes_on_the_results": {"notes": ["the search could add or remove atoms at the chemical potentials given, as if from a reservoir, and the interface energy includes what that gained; had the two crystals been their only source, with pure elements left over, the same cells would give 1.89 J/m², or less if those elements reacted in turn", "the valence edge is the highest level on the k-mesh, without spin–orbit coupling, so the gap and the hole barrier may be a little over this method's converged values"]}, "run_times": ["structure search with the learned potential PET-MAD, 2 runs (248 atoms): 1,377 to 1,403 s each on 16 vCPUs (AMD EPYC).", "r²SCAN relaxation, 2 runs (248 atoms): 674 to 756 s each on 16 vCPUs (AMD EPYC).", "r²SCAN single point (248 atoms): 639 s on 60 vCPUs (Intel Xeon).", "r²SCAN single point (248 atoms): 347 s on 60 vCPUs (Intel Xeon)."]}